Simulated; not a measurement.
{"formula": "ZnP2S6", "space_group": "C2/c", "property": "band gap under pressure", "method": {"name": "r²SCAN, from cells of slightly less and more volume with the shape and atoms relaxed, at 0 K", "program": "dft", "known_error": "In our tests of r²SCAN on nine mostly stiff crystals without moments, the gap's dE/d ln V was on average 1.0 eV from the measured one and its dE/dP 7 meV per GPa, though a soft crystal's error per GPa can be many times that."}, "notes": ["The remaining notes are on the crystal's structure and ground state.", "The gap in r²SCAN is typically 20 to 30% too narrow, by our tests."], "caution": "Some of these results are doubtful; see the notes after them.", "values": {"gap_slope_with_pressure_meV_per_GPa": -26.0, "gap_slope_with_log_volume_eV": 0.73, "least_direct_gap_slope_with_log_volume_eV": 0.73, "hydrostatic_bulk_modulus_GPa": 28.1}, "structure": {"cell": {"a": 12.508, "b": 12.54, "c": 5.671, "beta": 116.63}, "sites": [["Zn", "4e", 0, 0.2132, 0.25], ["P", "8f", 0.219, 0.4152, 0.3005], ["S", "8f", 0.1067, 0.0864, 0.5923], ["S", "8f", 0.1299, 0.2854, 0.1034], ["S", "8f", 0.1515, 0.44, 0.5793]], "relaxed_in": "r²SCAN", "starting_structure": "a calculated one from the Alexandria database"}, "ground_state": {"method": "r²SCAN", "program": "dft", "energy_above_hull_meV_per_atom": 45, "band_gap_eV": 2.33, "magnetic_order": "none"}, "notes_on_the_results": {"notes": ["With 2% less and more volume (steps of 0.02 in ln V), and the shape and atoms relaxed, the pressure changes by +0.59 and −0.53 GPa, which is a bulk modulus of 28.1 GPa. Each 1% of volume changes a by 0.33%, b by 0.41% and c by 0.34%, and the angles too.", "The r²SCAN gap changes by −17 meV when squeezed and by +12 meV when stretched, so dE/d ln V is 0.73 eV and dE/dP is −26.0 meV per GPa.", "The gap stays direct, so the least direct gap has nearly the same slope.", "A slope of under 1 eV in the volume is within the method's error, so even its sign is unsure."]}, "run_times": {"this_property": ["r²SCAN relaxation in a fixed cell, 7 runs (18 atoms, 90 k-points): from 10 s (3 steps) to 26 s (7 steps) on 16 vCPUs (AMD EPYC), summing to 2.1 min.", "r²SCAN single point with band energies, 3 runs (18 atoms, 24 k-points, bands at 52 k-points): 6 to 11 s each on 16 vCPUs (AMD EPYC), summing to 26 s.", "Together these used 40 vCPU-minutes."]}}